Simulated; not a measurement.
{"material": "amorphous Hf₇₂W₂₈ oxide", "nominal_atomic_percent": {"Hf": 21.95, "O": 69.51, "W": 8.54}, "how_its_cells_were_made": "The learned potential PET-MAD-S 1.6 cooled 6 melts of about 100 atoms (starting temperature 4300 to 4500 K) at 96 to 99 K/ps, with its pressure corrected to DFT's, to 45% of their starting temperature, and then to 300 K in a few ps. VASP, in r²SCAN+rVV10 without spin, then relaxed each glass's atoms and volume at 0 K. Springs kept the hot anions from pairing. So fast a quench leaves more disorder than a real glass has, and the composition may really crystallise or unmix.", "cell": "Number 5 of 6. One cell's values scatter about the glass's.", "atoms_in_the_cell": {"Hf": 22, "O": 71, "W": 9}, "structure": {"method": "A learned potential's quench, last relaxed in r²SCAN+rVV10 by our DFT code.", "cubic_cell_side_angstrom": 11.01, "positions_angstrom": {"Hf": [[4.6, 5.79, 2.56], [0.11, 4.78, 6.33], [4.78, 4.26, 8.64], [9.26, 8.21, 10.23], [7.94, 5.56, 4.43], [3.46, 3.12, 0.33], [0.13, 10.2, 5.03], [9.81, 8.05, 2.94], [4.15, 0.34, 2.88], [7.3, 10.11, 1.22], [5.99, 9.34, 9.01], [6.83, 6.46, 10.75], [9.39, 10.89, 8.45], [8.5, 8.74, 6.36], [6.26, 8.41, 3.87], [1.45, 6.1, 1.64], [3.54, 6.75, 10.36], [1.28, 9.45, 1.27], [3.26, 9.56, 6.3], [9.21, 4.71, 1.22], [6.05, 0.06, 6.33], [6.55, 1.57, 9.7]], "O": [[1.33, 6.24, 5.5], [4.95, 4.36, 4.17], [2.25, 3.42, 5.63], [7.17, 1.84, 0.72], [4.43, 10.59, 4.99], [2.66, 5.7, 3.37], [1.09, 9.12, 6.96], [7.37, 7.29, 5.39], [2.43, 7.34, 8.61], [5.09, 9.36, 7.15], [2.65, 10.22, 2.44], [9.68, 8.59, 8.14], [8.92, 6.28, 10.89], [9.99, 4.02, 10.26], [1.56, 0.64, 5.54], [7.87, 3.83, 3.01], [1.01, 5.94, 10.49], [3.13, 5.14, 1.03], [9.75, 2.57, 1.61], [7.35, 7.78, 9.13], [10.94, 6.33, 7.84], [2.91, 1.91, 9.53], [5.99, 1.74, 3.13], [7.1, 9.77, 5.18], [2.33, 10.35, 10.66], [6.42, 6.43, 3.22], [5.63, 0.59, 8.27], [9.58, 5.63, 5.51], [1.96, 9.08, 4.69], [0.96, 7.5, 3.05], [9.77, 10.55, 6.45], [0.9, 3.91, 8.14], [6.26, 10.71, 10.57], [7.45, 8.3, 0.49], [4.22, 4.43, 6.75], [0.31, 0.6, 8.84], [10.54, 1.04, 4.15], [8.74, 0.2, 2.11], [2.92, 10.72, 7.93], [8.9, 10.19, 10.29], [0.08, 4.81, 1.79], [3.86, 1.47, 1.29], [6.68, 3.36, 8.3], [4.18, 7.63, 3.56], [9.97, 8.48, 4.96], [0.39, 8.62, 9.84], [5.11, 2.93, 10.16], [9.08, 6.16, 2.8], [2.36, 7.76, 0.7], [7.31, 4.1, 5.79], [5.69, 9.99, 2.46], [7.57, 10.08, 7.67], [5.13, 6.67, 0.83], [5.02, 3.82, 1.73], [9.59, 3.44, 7.11], [8.34, 1.56, 8.7], [7.71, 1.39, 6.08], [10.95, 9.94, 2.97], [1.4, 3.09, 0.03], [3.46, 7.57, 5.99], [7.96, 8.8, 2.88], [3.29, 2.02, 4.04], [0.22, 0.26, 0.81], [4.57, 8.37, 9.86], [1.19, 2.0, 2.65], [10.4, 8.31, 1.04], [3.11, 4.66, 9.6], [0.05, 3.42, 4.78], [7.2, 4.56, 0.63], [5.43, 5.9, 9.35], [5.14, 2.0, 5.98]], "W": [[10.35, 1.01, 2.19], [7.92, 2.91, 6.98], [0.69, 4.26, 9.89], [2.43, 7.26, 4.5], [2.04, 0.41, 9.29], [0.76, 7.87, 8.25], [1.28, 2.13, 4.45], [6.61, 2.97, 2.0], [4.12, 3.29, 5.32]]}}, "density": {"method": "The volume that VASP's r²SCAN+rVV10 gave after the learned potential's quench.", "known_error": "It was 4% from the measured density (root mean square) in 45 oxide glasses and dense films.", "g_per_cm3": 8.36}, "thermal_conductivity": {"method": "Calculated by the harmonic theory of Allen and Feldman, in r²SCAN+rVV10 without spin, by our plane-wave PAW DFT code. That relaxed the cell's atoms again at its volume, to 0.003 eV/Å, and found its force constants by perturbation theory, at 500 eV and Γ. They were interpolated to 4×4×4 wavevectors, with the long-ranged forces of the Born charges. A mode's diffusivity sums its couplings to the others by the heat flux, and we gave that sum's delta function a Gaussian's standard deviation of 1.1 meV, which is four spacings of the lower half of the modes. The modes have Bose–Einstein statistics, and the structure is frozen at every temperature. Anharmonicity, the long free paths of sound waves, any electrons' heat and a film's interfaces are left out.", "known_error": "It usually reads low, and it failed its check on films. For about 55 bulk oxide glasses at room temperature, it gave a median 0.8 of the measured value, and 0.65 to 1.1 for eight in ten. About a quarter of those were measured as diffusivities, which we multiplied by our own heat capacities. For 19 oxide and nitride films the median was 0.8 too, but that range was 0.5 to 1.6, and it predicted the changes between one laboratory's films no better than assuming none. In–Zn and In–Ga–Zn oxides read 0.45 to 0.75, and no oxide of Hf or Zr could be checked. Other temperatures are nearly unchecked, and the cold values can be much lower still, as Si₃N₄'s was at 100 K.", "at_300_k_w_per_m_k": 0.692, "along_x_y_and_z_at_300_k_w_per_m_k": [0.733, 0.653, 0.691], "by_temperature_w_per_m_k": {"100 K": 0.356, "150 K": 0.481, "200 K": 0.573, "250 K": 0.642, "300 K": 0.692, "400 K": 0.757, "500 K": 0.795, "600 K": 0.818}}, "dielectric_response": {"method": "Perturbation theory in r²SCAN+rVV10 by our DFT code, on a shifted 2×2×2 mesh, with the ions' part from the harmonic modes at Γ. One soft mode can dominate that part in a cell.", "known_error": "These weren't themselves checked against measurements. In 356 oxide cells both constants were a median 2% above those of a method in VASP, whose static constant erred by about 25% against measured oxides. That one was 1.6 to 1.8 times too high for five of nine films with much La or Zr, and only 0.4 to 0.6 of the four highest measured constants, those of Nb₂O₅, SrTa₂O₆, LaLuO₃ and a bismuth borate.", "electronic_dielectric_constant": 4.25, "static_dielectric_constant": 17.3, "mean_born_charges_e": {"Hf": 5.28, "O": -2.32, "W": 5.4}}, "run_times": ["r²SCAN+rVV10 relaxation, perturbation theory with a field and Allen–Feldman sums in our DFT code (102 atoms): 872 s on 16 vCPUs (AMD EPYC)."]}